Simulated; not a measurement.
{"formula": "InAsO4", "space_group": "Pnma", "property": "electric field gradients and quadrupole couplings", "method": {"name": "r²SCAN", "program": "dft", "known_error": "In our tests on 74 crystals, 83 quadrupole couplings of various elements lay typically 10% from the measured ones, and within 25% four times in five, though small ones can be far off."}, "notes": ["The gradients are for atoms at rest. Vzz is the tensor's principal value of largest size. A coupling is the size of eQVzz/h, for the isotope's tabulated quadrupole moment Q (Stone, IAEA, INDC(NDS)-0833, 2021). A site's number counts its element's sites in the structure's order.", "Spin–orbit coupling is left out, which can move the gradients at and beside In. In our tests it moved some heavy elements' by next to nothing, and Bi's in Bi₂Se₃ by over half.", "The remaining notes are on the crystal's structure and ground state.", "The gap in r²SCAN is typically 20 to 30% too narrow, by our tests."], "caution": "Some of these results are doubtful; see the notes after them.", "values": {"sites": {"In": {"Vzz_1e21_V_per_m2": -13.2, "asymmetry": 0.94, "isotope": "115In", "quadrupole_coupling_size_MHz": 246, "highest_NQR_line_MHz": 37.8}, "As": {"Vzz_1e21_V_per_m2": -3.83, "asymmetry": 0.86, "Vzz_axis": "along b", "isotope": "75As", "quadrupole_coupling_size_MHz": 28.8, "highest_NQR_line_MHz": 16.1}, "O1": {"Vzz_1e21_V_per_m2": 13.0, "asymmetry": 0.59, "isotope": "17O", "quadrupole_coupling_size_MHz": 8.03, "highest_NQR_line_MHz": 2.27}, "O2": {"Vzz_1e21_V_per_m2": 12.4, "asymmetry": 0.75, "isotope": "17O", "quadrupole_coupling_size_MHz": 7.7, "highest_NQR_line_MHz": 2.12}, "O3": {"Vzz_1e21_V_per_m2": 13.5, "asymmetry": 0.53, "isotope": "17O", "quadrupole_coupling_size_MHz": 8.37, "highest_NQR_line_MHz": 2.39}}}, "structure": {"cell": {"a": 9.323, "b": 6.962, "c": 4.95}, "sites": [["In", "4a", 0, 0, 0], ["As", "4c", 0.1797, 0.25, 0.4796], ["O", "4c", 0.1193, 0.25, 0.8051], ["O", "4c", 0.3628, 0.25, 0.44], ["O", "8d", 0.1269, 0.0441, 0.3382]], "relaxed_in": "r²SCAN", "starting_structure": "a guess, made by putting other elements into another crystal's structure, and relaxing or resizing it with learned potentials"}, "ground_state": {"method": "r²SCAN", "program": "dft", "energy_above_hull_meV_per_atom": 7, "magnetic_order": "none"}, "notes_on_the_results": {"notes": ["By Löwdin's projections, As's p orbital along the axis of Vzz holds 0.63 electrons, and the two across it 0.66 each on average. These counts move charge from anions to cations, so they compare only between sites with like neighbours, and to about 0.03 electron. In our tests an imbalance of under 0.2 electron followed the gradient poorly.", "Where the asymmetry is near 1, Vzz's sign and axis say little.", "The remaining notes are on the crystal's structure and ground state.", "The crystal lies 7 meV per atom above another structure of this formula, one from our own calculations in space group Pbcn."]}, "run_times": {"this_property": ["r²SCAN single point with electric field gradients (24 atoms, 120 k-points): 18 s on 4 vCPUs (AMD EPYC).", "r²SCAN single point (24 atoms, 120 k-points): 30 s on 4 vCPUs (AMD EPYC).", "Together these used 3.2 vCPU-minutes."]}}